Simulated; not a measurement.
{"material": "amorphous Na₂Si₂O₅", "defect": "Cr in place of Si", "method": "These results are calculated by density functional theory, in the hybrid HSE06 unless a key names another functional. The film is modelled by 6 periodic cells, with no surface, which were chosen from 8 for a low energy, a wide gap and few dangling bonds. First the learned potential PET-MAD-S 1.6 quenched them from the melt at about 70 K/ps, with springs to keep hot anions from pairing. r²SCAN then aged each by keeping whichever of over 100 local disturbances lowered it, and r²SCAN+rVV10 relaxed it to zero stress. Plain r²SCAN then relaxed its atoms once more. Each site is a random Si atom of a cell. The film only relaxes about the defect, and isn't melted or annealed with it, so an impurity that was there during growth may be bonded otherwise. Our plane-wave PAW DFT code relaxed each charge at fixed volume and spin, first in r²SCAN (500 eV) from distorted starts and from the neighbouring charges' structures, and then in HSE06 (450 eV) from the best of those, at the k-point (¼, ¼, ¼), with Γ too for the band edges. Spin–orbit coupling and zero-point motion are left out. Charged cells have Kumagai and Oba's correction, and vertical levels that of Gake et al., both in our own code, with the film's dielectric constants from perturbation theory in r²SCAN, at Γ in one to three of its cells.", "known_error": "In our tests, mostly on vacancies, H and main-group guests in oxides and nitrides, a site's thermodynamic level in HSE06 moved by 0.05 eV in VASP at the same structures (root mean square), by 0.2 in a cell four times as large, and by 0.2 with 60% more starts, which moved a mean of six sites by 0.1. Most hardly moved, and a few by 1 eV or more. Those starts moved HSE06's vertical levels by 0.4 eV, and formation energies in both HSE06 and r²SCAN by 0.2, apart from two sites in Si₃N₄. Where we compared them, HSE06's gaps of such cells lay from about 1.5 eV under measured ones (SiO₂ and AlN) to about 1 over (Nb₂O₅), so whether a level near an edge is in a real film's gap isn't settled.", "check_against_measurements": "In HSE06, eleven vertical levels in amorphous oxides were 0.9 eV from measured absorption, photoemission and detrapping energies (root mean square), which misses our bar of 0.6, though an absorption also has the attraction that these leave out. The error in a change was 1.2 eV, against 2.1 for predicting none. HSE06's thermodynamic levels in two silicate glasses failed against redox potentials in melts: under 80% of pairs were in order, and changes were worse than predicting none. A melt compensates each charge and these cells don't, and the errors follow the defect's charge, by about 1 eV for each unit.", "warnings": ["Some of these results are doubtful; see the notes after them."], "definitions": "A level is the Fermi level at which two relaxed charges are equal in energy, whatever barrier lies between them. A vertical level keeps the atoms of its first charge, and has no attraction between electron and hole. Each method's edges are its own highest filled and lowest empty levels of the same cell with nothing added. They can be tail states, and they and the film's own traps can lie on the miscoordinated atoms that a fast quench leaves. U is the level at which a charge gains an electron less that at which it loses one. It is given only at sites where every carrier is on or beside the defect, and the spin on the Cr changes in both steps with no bond between anions made or broken, so its mean needn't be the difference of the mean levels. A carrier counts as spread if under about half of it lies in a sphere of 15 atoms' volume. So small a cell can't hold a shallow, hydrogen-like state. A state with no unpaired electron is spin-restricted. Each method has its own state of each charge, which is the lowest that it found, except that one with a spread carrier has to be 0.7 eV lower to count, and one with a carrier trapped elsewhere 0.5 eV. Charges that weren't tried can be lower, as the film itself can trap further carriers. A bond is any contact within 0.45 Å of the covalent radii's sum that no third atom bridges at over 80°. Formation energies have the Fermi level at the method's own valence edge, and exchange atoms with bcc Cr and Si. They leave out what the glass itself gained, where undoing the defect shows a gain. If the Cr held all the change, its formal valence would be the charge plus 4. An atom's spin or share is that in its Voronoi cell.", "charges_tried": ["+2", "+1", "0", "−1", "−2"], "site": "2 of 6", "place_angstrom": [4.21, 0.08, 9.45], "bonds_of_the_Si_that_was_there_in_r2scan": "O at 1.61, O at 1.63, O at 1.64, O at 1.64 Å", "the_host_cells_atoms_by_number_of_bonds_in_r2scan": {"Na": {"3": 1, "4": 2, "5": 10, "6": 8, "7": 1, "8": 2}, "O": {"2": 7, "3": 24, "4": 22, "5": 6, "6": 1}, "Si": {"4": 24}}, "structure_before_relaxing_made_from_the_r2scan_host": {"lattice_angstrom": [[10.589, -0.218, 0.192], [-0.207, 11.589, 0.108], [0.203, 0.111, 12.013]], "positions_angstrom": {"Na1": [7.63, 2.63, 9.04], "Na2": [1.28, 5.92, 12.52], "Na3": [9.73, 9.2, 6.45], "Na4": [4.71, 7.8, 6.11], "Na5": [3.9, 10.89, 1.09], "Na6": [6.11, 7.22, 3.05], "Na7": [7.32, 7.64, 7.74], "Na8": [10.14, 3.08, 7.46], "Na9": [3.55, 5.18, 3.94], "Na10": [4.49, 3.55, 10.03], "Na11": [-0.04, -0.56, 8.69], "Na12": [2.66, 6.22, 9.06], "Na13": [10.34, 0.26, 1.54], "Na14": [6.35, 6.06, 10.46], "Na15": [8.47, 9.91, -0.77], "Na16": [1.12, 0.58, 6.24], "Na17": [0.13, 6.3, 6.64], "Na18": [10.03, 1.75, 10.68], "Na19": [1.95, 9.07, 9.45], "Na20": [0.63, -2.42, -0.08], "Na21": [10.51, 3.63, 4.71], "Na22": [2.72, 2.53, 1.8], "Na23": [6.07, 3.47, 3.04], "Na24": [7.09, 10.7, 7.96], "O25": [6.88, 3.52, 5.14], "O26": [8.97, 4.7, 6.29], "O27": [8.69, 7.25, 2.3], "O28": [9.5, 3.69, 9.56], "O29": [9.94, 1.62, 5.39], "O30": [3.19, 9.87, 3.09], "O31": [9.52, 7.58, 7.89], "O32": [2.31, 2.01, 10.47], "O33": [8.55, 6.33, 10.06], "O34": [9.19, 9.74, 1.45], "O35": [4.8, 10.33, 9.08], "O36": [2.68, 4.79, 1.67], "O37": [4.0, 2.84, 3.66], "O38": [3.38, 9.64, 5.76], "O39": [2.21, 0.61, 0.86], "O40": [1.22, 10.08, 7.29], "O41": [10.0, 8.9, 3.87], "O42": [6.77, 9.18, 6.07], "O43": [9.12, 11.16, 7.12], "O44": [3.33, 0.87, 8.36], "O45": [10.87, 6.03, 9.72], "O46": [6.66, 3.73, 10.69], "O47": [3.83, 8.18, 1.29], "O48": [-0.37, 8.85, 10.09], "O49": [1.34, 4.55, 6.21], "O50": [9.85, 2.36, 1.01], "O51": [5.23, 1.54, 5.68], "O52": [5.95, 10.62, 11.44], "O53": [4.0, 7.47, 3.92], "O54": [2.32, 7.65, 11.35], "O55": [4.0, 4.69, 6.37], "O56": [0.61, -0.02, 11.02], "O57": [6.42, 5.73, 6.49], "O58": [4.94, 5.55, 8.74], "O59": [10.33, 6.32, 4.16], "O60": [2.7, 7.83, 7.53], "O61": [6.31, 1.39, 0.26], "O62": [4.77, 3.45, 0.67], "O63": [7.71, 5.8, 4.2], "O64": [5.37, 10.6, 4.28], "O65": [1.6, 7.87, 2.7], "O66": [2.75, 2.36, 5.96], "O67": [3.27, 0.37, 4.45], "O68": [9.41, 4.61, 2.48], "O69": [9.77, 4.9, 11.94], "O70": [0.74, 1.62, 8.29], "O71": [5.94, 3.35, 7.55], "O72": [2.71, 3.46, 8.32], "O73": [4.24, 5.93, -0.13], "O74": [3.23, -0.43, 10.65], "O75": [7.06, 9.03, 9.55], "O76": [7.4, 9.21, 3.46], "O77": [5.37, 1.11, 9.97], "O78": [8.02, 0.57, 10.18], "O79": [1.17, 8.23, 5.38], "O80": [5.25, 5.4, 2.31], "O81": [7.44, 3.58, 1.16], "O82": [7.62, 1.51, 6.79], "O83": [7.78, 11.42, 4.86], "O84": [4.85, 8.3, 10.82], "Si85": [2.11, 8.97, 6.6], "Si86": [0.54, 7.97, 3.93], "Si87": [2.04, 0.58, 11.35], "Si88": [2.63, 3.82, 6.69], "Si89": [2.16, 1.97, 8.82], "Si90": [5.29, 4.87, 7.38], "Si91": [3.82, 7.57, 11.84], "Si92": [9.02, 5.98, 3.24], "Si93": [3.84, 1.84, 4.86], "Si94": [3.77, 10.51, 4.47], "Si95": [6.63, 0.58, 10.94], "Si96": [8.81, 8.88, 2.7], "Si97": [7.6, 4.95, 5.61], "Si98": [6.85, 10.09, 4.77], "Si99": [9.08, 3.72, 1.1], "Si100": [9.62, 5.06, 10.29], "Si101": [9.78, 7.36, 9.44], "Si102": [6.42, 2.43, 6.26], "Si103": [5.73, 9.5, 10.21], "Si104": [3.21, 8.24, 2.81], "Si105": [8.64, 12.22, 6.05], "Si106": [6.28, 3.05, 0.12], "Si107": [4.21, 4.94, 1.22], "Cr108": [4.21, 0.08, 9.45]}}, "gap_in_hse06_ev": 5.28, "gap_in_r2scan_ev": 4.19, "levels": [{"charges": "+2/+1", "above_valence_edge_in_hse06_ev": 0.32, "below_conduction_edge_in_hse06_ev": 4.96, "above_valence_edge_in_r2scan_ev": -0.54, "notes_on_hse06": ["Here a carrier lies mainly on the film's atoms beyond the defect's first neighbours at charge +2, in a trap that the film has anyway or that the defect made."]}, {"charges": "+1/0", "above_valence_edge_in_hse06_ev": 1.27, "below_conduction_edge_in_hse06_ev": 4.02, "above_valence_edge_in_r2scan_ev": 0.85}, {"charges": "0/−1", "above_valence_edge_in_hse06_ev": 2.8, "below_conduction_edge_in_hse06_ev": 2.48, "above_valence_edge_in_r2scan_ev": 2.32}, {"charges": "−1/−2", "above_valence_edge_in_hse06_ev": 4.15, "below_conduction_edge_in_hse06_ev": 1.13, "above_valence_edge_in_r2scan_ev": 3.49}], "vertical_levels": [{"from_charge": "+1", "to_charge": "0", "above_valence_edge_in_hse06_ev": 3.0, "below_conduction_edge_in_hse06_ev": 2.28}, {"from_charge": "0", "to_charge": "−1", "above_valence_edge_in_hse06_ev": 4.86, "below_conduction_edge_in_hse06_ev": 0.42}, {"from_charge": "−1", "to_charge": "0", "above_valence_edge_in_hse06_ev": 1.04, "below_conduction_edge_in_hse06_ev": 4.24}, {"from_charge": "−1", "to_charge": "−2", "above_valence_edge_in_hse06_ev": 6.37, "below_conduction_edge_in_hse06_ev": -1.09, "notes_on_hse06": ["Here it lies within the conduction band."]}, {"from_charge": "−2", "to_charge": "−1", "above_valence_edge_in_hse06_ev": 2.08, "below_conduction_edge_in_hse06_ev": 3.2}], "u_by_charge_in_hse06_ev": {"0": 1.53, "−1": 1.35}, "gained_by_the_glass_itself_in_hse06_ev": 0.47, "gained_by_the_glass_itself_in_r2scan_ev": 0.39, "states_in_hse06": [{"charge": "+2", "unpaired_electrons": 2, "carriers": "some trapped elsewhere in the film", "lowest_of_the_charges_tried_at_fermi_levels": "below 0.32 eV", "formation_energy_in_r2scan_ev": 2.94, "correction_included_in_hse06_ev": 0.99, "bonds_of_the_added_Cr": "O at 1.54, O at 1.69, O at 1.75, O at 1.77 Å", "atoms_with_most_spin": [{"atom": "Cr108", "spin": 1.0}, {"atom": "O31", "spin": 0.6, "from_the_added_atom_angstrom": 6.8, "bonds": "Si at 1.63, Na at 2.33, Na at 2.40, Na at 2.44 Å"}, {"atom": "O48", "spin": 0.38, "from_the_added_atom_angstrom": 6.3, "bonds": "Si at 1.59, Na at 2.25, Na at 2.38, Na at 2.62 Å"}, {"atom": "O44", "spin": -0.1, "from_the_added_atom_angstrom": 1.5, "bonds": "Cr at 1.54 Å"}], "other_minima": [{"uncorrected_energy_over_this_in_hse06_ev": 0.52, "unpaired_electrons": 0, "carriers": "on or beside the defect"}], "unpaired_electrons_tried_in_either_method": [0, 2], "starts": {"HSE06": 2, "r²SCAN": 17}, "largest_force_ev_per_angstrom": 0.02, "relaxed_positions_of_atoms_that_moved_over_0.15_angstrom": {"Na1": [8.67, 1.63, 8.77], "Na2": [1.46, 5.55, 12.0], "Na3": [9.61, 9.25, 6.67], "Na4": [4.35, 7.49, 6.07], "Na5": [4.15, 10.96, 1.09], "Na6": [5.92, 7.01, 2.87], "Na7": [7.46, 7.35, 7.78], "Na8": [9.83, 3.33, 6.73], "Na9": [3.4, 5.14, 3.83], "Na10": [3.95, 3.46, 10.37], "Na11": [-0.04, -0.4, 8.8], "Na13": [9.69, 0.42, 3.14], "Na14": [6.35, 6.19, 10.38], "Na15": [8.16, 9.36, -0.69], "Na16": [1.27, 0.64, 6.35], "Na17": [0.35, 6.41, 6.5], "Na18": [10.18, 0.48, 12.08], "Na19": [1.96, 9.25, 9.57], "Na20": [0.76, -2.43, 0.11], "Na21": [11.22, 2.97, 4.17], "Na22": [2.34, 2.46, 1.46], "Na23": [6.22, 3.39, 3.06], "Na24": [6.95, 10.28, 7.82], "O25": [7.22, 3.79, 5.14], "O26": [8.76, 5.42, 6.64], "O28": [10.18, 3.48, 9.49], "O29": [9.97, 1.4, 5.25], "O30": [3.42, 10.03, 3.27], "O31": [9.72, 7.52, 8.32], "O32": [1.55, 2.27, 10.45], "O33": [8.6, 5.94, 10.23], "O34": [9.08, 9.91, 1.39], "O35": [4.87, 10.27, 8.92], "O36": [3.08, 4.29, 0.44], "O37": [2.97, 2.83, 3.63], "O38": [3.33, 9.6, 5.9], "O39": [3.03, 0.88, 0.06], "O40": [1.18, 10.17, 7.44], "O41": [9.86, 9.12, 3.79], "O42": [7.18, 8.94, 6.03], "O43": [8.86, 11.26, 7.3], "O44": [4.96, 0.59, 7.07], "O45": [10.92, 5.72, 10.15], "O46": [8.1, 3.54, 10.71], "O47": [3.79, 8.49, 1.35], "O48": [-0.46, 8.57, 10.32], "O49": [1.21, 4.42, 5.89], "O50": [10.23, 2.28, 1.92], "O51": [5.27, 2.21, 4.89], "O53": [3.88, 7.41, 3.83], "O54": [2.23, 7.54, 11.64], "O55": [3.74, 4.87, 6.54], "O56": [1.38, -0.41, 10.69], "O57": [6.13, 5.82, 6.43], "O58": [4.93, 5.35, 8.86], "O59": [10.35, 6.56, 4.14], "O60": [2.41, 7.75, 7.51], "O61": [6.45, 1.49, -0.14], "O62": [5.62, 4.01, -0.14], "O63": [7.71, 6.09, 4.23], "O64": [5.47, 10.56, 4.74], "O65": [1.56, 8.29, 2.76], "O66": [2.94, 2.41, 6.25], "O67": [3.37, 0.41, 4.72], "O68": [9.38, 4.71, 2.65], "O69": [10.03, 4.36, 12.13], "O70": [0.43, 1.73, 8.03], "O71": [5.79, 3.34, 7.29], "O72": [2.13, 3.79, 8.37], "O73": [4.59, 6.39, 0.03], "O74": [3.42, 0.89, 9.41], "O75": [6.8, 8.63, 9.71], "O76": [7.25, 9.19, 3.32], "O77": [6.31, 0.97, 9.38], "O78": [8.54, 0.16, 10.56], "O79": [0.98, 8.52, 5.41], "O80": [5.03, 5.02, 2.26], "O81": [7.73, 3.2, 1.33], "O82": [7.54, 1.57, 6.41], "O83": [7.95, 11.22, 4.78], "O84": [4.31, 8.72, 10.8], "Si85": [1.98, 9.03, 6.68], "Si86": [0.45, 8.26, 3.92], "Si87": [2.37, 0.83, 10.77], "Si88": [2.42, 3.88, 6.73], "Si89": [0.94, 2.82, 9.02], "Si91": [3.75, 7.76, 11.98], "Si92": [9.04, 6.14, 3.28], "Si93": [3.62, 2.02, 4.81], "Si94": [3.87, 10.56, 4.73], "Si95": [7.01, 0.44, 10.79], "Si96": [8.71, 8.96, 2.6], "Si97": [7.53, 5.31, 5.68], "Si98": [6.96, 9.9, 4.79], "Si99": [9.34, 3.53, 1.5], "Si100": [9.52, 4.54, 10.56], "Si101": [9.89, 6.92, 9.83], "Si102": [6.41, 2.63, 5.97], "Si103": [5.57, 9.49, 10.19], "Si104": [3.2, 8.45, 2.87], "Si106": [6.92, 3.05, -0.1], "Si107": [4.5, 4.89, 0.78], "Cr108": [4.82, 0.41, 8.6]}}, {"charge": "+1", "unpaired_electrons": 1, "carriers": "on or beside the defect", "lowest_of_the_charges_tried_at_fermi_levels": "above 0.32 eV and below 1.27 eV", "formation_energy_in_r2scan_ev": 2.4, "correction_included_in_hse06_ev": 0.27, "bonds_of_the_added_Cr": "O at 1.54, O at 1.70, O at 1.76, O at 1.78 Å", "atoms_with_most_spin": [{"atom": "Cr108", "spin": 1.01}, {"atom": "O44", "spin": -0.1, "from_the_added_atom_angstrom": 1.5, "bonds": "Cr at 1.54 Å"}], "unpaired_electrons_tried_in_either_method": [1], "starts": {"HSE06": 2, "r²SCAN": 15}, "largest_force_ev_per_angstrom": 0.02, "relaxed_positions_of_atoms_that_moved_over_0.15_angstrom": {"Na1": [8.62, 1.59, 8.76], "Na2": [1.55, 5.52, 11.74], "Na3": [9.72, 9.13, 6.73], "Na6": [5.93, 7.0, 2.93], "Na7": [7.64, 6.51, 7.88], "Na8": [9.82, 3.17, 6.7], "Na10": [4.2, 2.84, 10.82], "Na12": [2.88, 6.08, 8.86], "Na13": [9.62, 0.39, 3.09], "Na14": [6.38, 6.29, 10.38], "Na15": [8.21, 9.35, -0.58], "Na16": [1.27, 0.56, 6.32], "Na18": [10.13, 0.48, 12.07], "Na19": [1.81, 9.08, 9.65], "Na20": [0.61, -2.58, 0.13], "Na21": [11.18, 2.95, 4.15], "Na22": [2.22, 2.47, 1.41], "Na23": [6.04, 3.29, 2.85], "Na24": [7.21, 9.7, 8.01], "O25": [7.21, 3.56, 4.8], "O26": [8.65, 5.1, 6.38], "O27": [8.95, 7.39, 2.16], "O28": [10.2, 3.49, 9.37], "O29": [9.96, 1.24, 5.24], "O30": [3.24, 9.98, 3.24], "O31": [9.63, 7.43, 8.15], "O32": [1.51, 2.19, 10.39], "O33": [8.6, 5.96, 10.12], "O34": [9.13, 10.02, 1.55], "O35": [5.13, 10.27, 8.95], "O36": [3.13, 4.2, 0.33], "O37": [2.97, 2.85, 3.57], "O39": [3.04, 0.9, -0.03], "O40": [1.21, 10.13, 7.43], "O41": [9.94, 9.08, 3.9], "O42": [6.84, 8.88, 5.98], "O43": [8.8, 11.12, 7.29], "O44": [4.97, 0.58, 7.09], "O45": [10.91, 5.78, 10.0], "O46": [8.16, 3.57, 10.63], "O47": [3.84, 8.38, 1.43], "O48": [-0.48, 8.55, 10.4], "O49": [1.17, 4.35, 5.88], "O50": [10.25, 2.25, 1.81], "O51": [5.23, 2.07, 4.8], "O52": [5.89, 10.79, 11.44], "O54": [2.18, 7.57, 11.72], "O55": [3.7, 4.83, 6.52], "O56": [1.29, -0.47, 10.78], "O57": [6.08, 5.67, 5.9], "O58": [5.34, 5.65, 8.45], "O59": [10.33, 6.52, 4.24], "O61": [6.47, 1.63, -0.08], "O62": [5.7, 4.13, -0.18], "O63": [7.78, 5.9, 3.92], "O64": [5.41, 10.59, 4.47], "O65": [1.57, 8.09, 2.8], "O66": [2.93, 2.36, 6.18], "O67": [3.27, 0.39, 4.61], "O68": [9.71, 4.75, 2.48], "O69": [10.14, 4.34, 11.98], "O70": [0.39, 1.66, 8.0], "O71": [5.84, 3.35, 7.07], "O72": [2.16, 3.7, 8.32], "O73": [4.5, 6.4, -0.12], "O74": [3.32, 0.65, 9.36], "O75": [6.77, 8.59, 10.1], "O76": [7.3, 9.07, 3.34], "O77": [6.11, 1.13, 9.52], "O78": [8.43, 0.2, 10.56], "O79": [1.1, 8.41, 5.46], "O80": [4.96, 5.09, 2.18], "O81": [7.82, 3.37, 1.27], "O82": [7.53, 1.5, 6.35], "O83": [7.9, 11.11, 4.77], "O84": [4.19, 8.91, 10.9], "Si86": [0.5, 8.17, 4.01], "Si87": [2.3, 0.75, 10.74], "Si88": [2.41, 3.82, 6.7], "Si89": [0.93, 2.76, 8.97], "Si90": [5.23, 4.88, 7.1], "Si91": [3.7, 7.8, 11.99], "Si92": [9.19, 6.11, 3.15], "Si93": [3.58, 1.98, 4.73], "Si94": [3.81, 10.56, 4.65], "Si95": [6.92, 0.54, 10.85], "Si97": [7.51, 5.08, 5.32], "Si98": [6.84, 9.85, 4.75], "Si99": [9.46, 3.56, 1.37], "Si100": [9.59, 4.63, 10.42], "Si101": [9.86, 7.06, 9.69], "Si102": [6.42, 2.52, 5.81], "Si103": [5.56, 9.55, 10.36], "Si104": [3.19, 8.37, 2.92], "Si105": [8.54, 12.01, 6.01], "Si106": [7.01, 3.18, -0.14], "Si107": [4.49, 4.94, 0.68], "Cr108": [4.81, 0.34, 8.6]}}, {"charge": "0", "unpaired_electrons": 2, "carriers": "on or beside the defect", "lowest_of_the_charges_tried_at_fermi_levels": "above 1.27 eV and below 2.80 eV", "formation_energy_in_r2scan_ev": 3.26, "bonds_of_the_added_Cr": "O at 1.70, O at 1.76, O at 1.79, O at 1.79 Å", "atoms_with_most_spin": [{"atom": "Cr108", "spin": 1.85}], "unpaired_electrons_tried_in_either_method": [0, 2, 4], "starts": {"HSE06": 1, "r²SCAN": 25}, "largest_force_ev_per_angstrom": 0.022, "relaxed_positions_of_atoms_that_moved_over_0.15_angstrom": {"Na1": [8.64, 1.74, 8.7], "Na2": [1.44, 5.72, 11.93], "Na3": [9.8, 9.14, 6.77], "Na5": [4.1, 10.88, 0.91], "Na6": [5.96, 6.97, 2.9], "Na7": [7.69, 6.89, 7.82], "Na8": [9.78, 3.13, 6.54], "Na10": [4.01, 3.49, 10.24], "Na11": [-0.02, -0.43, 8.78], "Na13": [9.56, 0.36, 2.97], "Na14": [6.36, 6.25, 10.29], "Na15": [8.25, 9.42, -0.66], "Na18": [10.44, 0.8, 11.89], "Na19": [1.96, 9.23, 9.51], "Na20": [0.78, -2.39, -0.03], "Na21": [11.18, 2.91, 4.05], "Na22": [2.4, 2.53, 1.32], "Na24": [7.0, 10.04, 7.72], "O26": [8.66, 5.08, 6.57], "O28": [10.18, 3.53, 9.52], "O29": [10.0, 1.2, 5.1], "O30": [3.06, 9.94, 3.22], "O31": [9.8, 7.44, 8.16], "O32": [1.55, 2.26, 10.36], "O33": [8.61, 6.06, 10.13], "O35": [5.06, 10.47, 8.9], "O36": [3.05, 4.4, 0.31], "O37": [2.89, 2.84, 3.54], "O39": [3.13, 0.96, -0.07], "O42": [6.74, 8.93, 5.84], "O43": [8.88, 11.1, 7.16], "O44": [5.41, 0.84, 6.85], "O45": [10.91, 5.81, 10.1], "O46": [8.11, 3.7, 10.71], "O47": [3.69, 8.44, 1.34], "O48": [-0.43, 8.61, 10.4], "O49": [1.15, 4.37, 5.79], "O50": [10.18, 2.26, 1.75], "O51": [5.14, 2.11, 4.78], "O52": [6.17, 10.76, 11.31], "O55": [3.69, 4.8, 6.46], "O56": [1.59, -0.39, 10.52], "O57": [6.1, 5.72, 6.4], "O58": [4.88, 5.33, 8.81], "O59": [10.24, 6.49, 4.35], "O61": [6.62, 1.57, -0.07], "O62": [5.6, 4.03, -0.17], "O66": [2.85, 2.35, 6.15], "O68": [9.56, 4.66, 2.69], "O69": [10.05, 4.49, 12.11], "O70": [0.34, 1.77, 7.96], "O71": [5.68, 3.26, 7.32], "O72": [2.08, 3.79, 8.27], "O73": [4.66, 6.46, -0.04], "O74": [3.58, 1.14, 9.28], "O75": [6.83, 8.67, 9.7], "O76": [7.28, 9.14, 3.23], "O77": [6.5, 1.16, 9.43], "O78": [8.71, 0.28, 10.58], "O79": [1.13, 8.41, 5.42], "O80": [4.96, 5.04, 2.2], "O81": [7.73, 3.41, 1.34], "O82": [7.7, 1.61, 6.38], "O83": [7.79, 11.2, 4.71], "O84": [4.43, 8.95, 10.9], "Si86": [0.46, 8.12, 4.01], "Si87": [2.54, 0.89, 10.58], "Si88": [2.36, 3.84, 6.64], "Si89": [0.9, 2.84, 8.97], "Si90": [5.08, 4.78, 7.35], "Si91": [3.81, 7.83, 11.88], "Si93": [3.52, 1.98, 4.7], "Si95": [7.18, 0.57, 10.8], "Si97": [7.41, 5.01, 5.63], "Si98": [6.77, 9.92, 4.62], "Si99": [9.37, 3.59, 1.44], "Si100": [9.56, 4.7, 10.51], "Si101": [9.92, 7.1, 9.71], "Si102": [6.2, 2.27, 6.09], "Si103": [5.68, 9.64, 10.16], "Si104": [3.11, 8.34, 2.86], "Si105": [8.56, 12.05, 5.93], "Si106": [6.96, 3.17, -0.1], "Si107": [4.49, 4.96, 0.7], "Cr108": [5.07, 0.63, 8.5]}}, {"charge": "−1", "unpaired_electrons": 3, "carriers": "on or beside the defect", "lowest_of_the_charges_tried_at_fermi_levels": "above 2.80 eV and below 4.15 eV", "formation_energy_in_r2scan_ev": 5.58, "correction_included_in_hse06_ev": 0.24, "bonds_of_the_added_Cr": "O at 1.86, O at 1.86, O at 1.88, O at 1.89 Å", "atoms_with_most_spin": [{"atom": "Cr108", "spin": 2.76}], "unpaired_electrons_tried_in_either_method": [1, 3], "starts": {"HSE06": 1, "r²SCAN": 25}, "largest_force_ev_per_angstrom": 0.043, "relaxed_positions_of_atoms_that_moved_over_0.15_angstrom": {"Na1": [8.74, 1.48, 8.65], "Na2": [1.41, 5.7, 11.92], "Na3": [9.81, 9.18, 6.8], "Na5": [4.09, 10.93, 0.92], "Na6": [5.98, 6.99, 2.86], "Na7": [7.57, 7.35, 7.64], "Na8": [9.74, 3.17, 6.72], "Na10": [3.95, 3.55, 10.25], "Na11": [0.03, -0.57, 8.86], "Na13": [9.7, 0.31, 2.98], "Na14": [6.34, 6.28, 10.19], "Na15": [8.14, 9.44, -0.64], "Na18": [10.45, 0.72, 11.97], "Na19": [2.55, 9.61, 9.35], "Na20": [0.82, -2.39, -0.21], "Na21": [11.14, 2.93, 4.15], "Na22": [2.27, 2.6, 1.42], "Na24": [6.74, 10.45, 7.58], "O26": [8.67, 5.13, 6.55], "O28": [10.17, 3.52, 9.48], "O29": [10.12, 1.12, 5.08], "O30": [3.1, 9.94, 3.19], "O31": [9.74, 7.46, 8.16], "O32": [1.45, 2.26, 10.5], "O33": [8.56, 6.02, 10.13], "O35": [4.79, 10.55, 8.91], "O36": [3.04, 4.42, 0.36], "O37": [2.83, 2.89, 3.62], "O39": [2.83, 0.88, 0.24], "O42": [6.77, 8.97, 5.86], "O43": [8.88, 11.13, 7.17], "O44": [5.66, 0.75, 6.7], "O45": [10.86, 5.81, 10.09], "O46": [8.1, 3.66, 10.7], "O47": [3.7, 8.42, 1.32], "O48": [-0.61, 8.58, 10.45], "O49": [1.12, 4.31, 5.91], "O50": [10.18, 2.27, 1.8], "O51": [5.14, 2.16, 4.75], "O52": [6.13, 10.75, 11.24], "O55": [3.68, 4.75, 6.49], "O56": [1.65, -0.41, 10.49], "O57": [6.09, 5.7, 6.45], "O58": [4.84, 5.26, 8.83], "O59": [10.26, 6.46, 4.33], "O61": [6.53, 1.55, -0.13], "O62": [5.58, 4.01, -0.17], "O66": [2.87, 2.3, 6.22], "O68": [9.49, 4.66, 2.68], "O69": [10.02, 4.47, 12.1], "O70": [0.4, 1.7, 8.04], "O71": [5.66, 3.18, 7.33], "O72": [2.11, 3.73, 8.36], "O73": [4.69, 6.45, -0.05], "O74": [3.68, 1.3, 9.67], "O75": [6.73, 8.78, 9.48], "O76": [7.32, 9.15, 3.25], "O77": [6.65, 1.07, 9.31], "O78": [8.72, 0.24, 10.68], "O79": [1.14, 8.37, 5.43], "O80": [4.99, 5.05, 2.21], "O81": [7.71, 3.34, 1.31], "O82": [7.87, 1.73, 6.3], "O83": [7.82, 11.23, 4.71], "O84": [4.44, 8.9, 10.85], "Si87": [2.52, 0.92, 10.75], "Si88": [2.36, 3.78, 6.72], "Si89": [0.9, 2.8, 9.05], "Si90": [5.08, 4.72, 7.37], "Si91": [3.83, 7.8, 11.86], "Si93": [3.53, 2.0, 4.72], "Si95": [7.17, 0.55, 10.75], "Si97": [7.4, 5.02, 5.66], "Si98": [6.81, 9.94, 4.62], "Si99": [9.34, 3.57, 1.44], "Si100": [9.52, 4.68, 10.49], "Si101": [9.84, 7.1, 9.71], "Si102": [6.25, 2.2, 6.07], "Si103": [5.58, 9.71, 10.04], "Si105": [8.64, 12.08, 5.91], "Si106": [6.93, 3.13, -0.13], "Si107": [4.5, 4.95, 0.71], "Cr108": [5.02, 0.82, 8.45]}}, {"charge": "−2", "unpaired_electrons": 4, "carriers": "on or beside the defect", "lowest_of_the_charges_tried_at_fermi_levels": "above 4.15 eV", "formation_energy_in_r2scan_ev": 9.07, "correction_included_in_hse06_ev": 0.87, "bonds_of_the_added_Cr": "O at 1.93, O at 1.96, O at 1.99, O at 2.04 Å", "atoms_with_most_spin": [{"atom": "Cr108", "spin": 3.69}], "unpaired_electrons_tried_in_either_method": [0, 2, 4], "starts": {"HSE06": 1, "r²SCAN": 26}, "largest_force_ev_per_angstrom": 0.022, "relaxed_positions_of_atoms_that_moved_over_0.15_angstrom": {"Na2": [1.37, 5.8, 12.16], "Na3": [9.45, 9.2, 6.8], "Na4": [4.64, 8.28, 7.55], "Na5": [4.08, 11.67, 1.57], "Na6": [5.68, 6.79, 3.6], "Na7": [7.46, 7.5, 8.1], "Na8": [10.24, 3.19, 7.11], "Na9": [2.66, 5.56, 4.09], "Na10": [4.86, 2.92, 9.35], "Na11": [0.39, -0.55, 8.69], "Na12": [2.71, 6.02, 9.09], "Na13": [9.38, 0.64, 1.0], "Na15": [8.66, 9.91, -0.65], "Na17": [0.17, 6.3, 6.86], "Na18": [10.1, 1.8, 10.17], "Na19": [2.19, 8.83, 9.84], "Na20": [0.71, -1.72, 0.55], "Na21": [10.35, 3.21, 4.18], "Na22": [2.39, 2.4, 1.53], "Na23": [5.92, 2.98, 3.08], "Na24": [7.02, 10.72, 8.28], "O25": [7.18, 3.5, 4.96], "O26": [9.13, 4.96, 5.98], "O27": [8.47, 7.65, 2.19], "O28": [9.34, 3.78, 9.05], "O29": [9.94, 1.52, 5.52], "O30": [3.45, 10.1, 3.26], "O31": [9.68, 7.57, 8.39], "O32": [2.13, 2.13, 10.34], "O33": [8.66, 6.14, 10.4], "O34": [8.97, 10.17, 1.83], "O35": [4.75, 9.61, 9.43], "O36": [2.46, 4.68, 1.73], "O37": [3.91, 1.79, 3.2], "O38": [3.3, 9.24, 5.83], "O39": [2.37, 0.42, 0.45], "O40": [1.02, 10.04, 6.95], "O41": [9.67, 8.92, 4.14], "O42": [6.95, 9.1, 6.46], "O43": [9.02, 11.29, 7.51], "O44": [3.6, 1.45, 8.26], "O45": [10.96, 5.77, 10.01], "O46": [6.41, 3.75, 10.67], "O47": [3.37, 8.58, 1.1], "O48": [-0.12, 8.53, 10.71], "O49": [1.41, 4.72, 5.9], "O50": [9.76, 2.66, 1.99], "O51": [5.33, 1.81, 5.43], "O52": [6.01, 10.61, 11.6], "O53": [3.59, 7.47, 3.56], "O54": [2.99, 7.05, 11.11], "O55": [4.02, 4.97, 6.35], "O56": [0.33, 0.24, 11.1], "O57": [6.52, 5.81, 5.98], "O58": [5.41, 6.08, 8.36], "O59": [10.39, 6.47, 3.57], "O60": [2.3, 7.74, 7.69], "O61": [5.81, 1.41, 0.12], "O62": [4.74, 3.56, 0.91], "O63": [7.82, 5.7, 3.77], "O64": [5.35, 10.6, 4.98], "O65": [1.35, 8.69, 2.72], "O66": [2.88, 2.66, 5.62], "O67": [3.25, 0.19, 5.16], "O68": [9.23, 5.23, 1.59], "O69": [9.77, 3.9, 11.58], "O70": [0.86, 1.72, 8.06], "O71": [6.02, 3.62, 7.33], "O72": [2.58, 3.75, 8.15], "O73": [4.58, 6.16, 0.95], "O74": [2.49, -0.51, 9.94], "O75": [7.32, 9.08, 9.85], "O76": [7.14, 9.24, 3.73], "O77": [6.05, 0.77, 9.52], "O78": [8.25, 0.77, 10.98], "O79": [1.01, 7.97, 5.34], "O80": [4.72, 4.82, 3.21], "O81": [7.36, 3.38, 1.08], "O83": [7.83, 11.3, 5.15], "O84": [5.48, 8.03, 11.41], "Si85": [1.87, 8.78, 6.57], "Si86": [0.35, 8.14, 3.89], "Si87": [1.9, 0.56, 11.03], "Si88": [2.68, 4.03, 6.51], "Si89": [2.23, 2.17, 8.68], "Si90": [5.47, 5.18, 7.07], "Si91": [4.12, 7.48, 12.12], "Si92": [8.98, 6.25, 2.78], "Si93": [3.84, 1.67, 4.76], "Si94": [3.78, 10.4, 4.83], "Si96": [8.55, 9.13, 2.91], "Si97": [7.77, 5.01, 5.25], "Si98": [6.84, 10.0, 5.16], "Si100": [9.61, 4.79, 10.21], "Si101": [9.95, 7.2, 9.91], "Si102": [6.51, 2.59, 6.14], "Si103": [5.91, 9.33, 10.52], "Si104": [3.01, 8.62, 2.69], "Si105": [8.62, 12.21, 6.29], "Si106": [6.05, 3.05, 0.11], "Si107": [4.06, 4.82, 1.78], "Cr108": [4.25, -0.12, 9.17]}}], "notes_on_the_results": {"warnings": ["HSE06 often shares a hole between two O in silica, as at five of our six sites of Al there, where spin resonance finds it on one."]}}